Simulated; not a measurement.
{"formula": "ThV2Si2C", "space_group": "P4/mmm", "property": "orbital make-up of the electronic states", "method": {"name": "r²SCAN, with Löwdin's projections of the states", "program": "our DFT code", "known_error": "In our tests on 61 crystals, our DFT code and VASP agreed within 0.05 eV on a centre and 1 point on a share nine times in ten, but another choice of orbitals often changes a share by 10 to 60% of itself, and typically moves a centre by 0.1 eV, or by 0.3 for an early metal's d and 0.7 for a metal's p."}, "notes": ["Our DFT code projects the states on free atoms' orbitals, made orthogonal by Löwdin's method, and our own script averages over energy, so counts and shares are approximate.", "A shell's centre is the mean energy of the middle 80% of its filled states, over all its element's atoms, and its marks are the means around their 10% and 90% points. Its count includes its share of the bonds, so a formally empty shell has one too.", "Energies are from the Fermi level, and states are counted down to −12 eV, or −17 for Th 6d, V 3d, Si 3p and C 2p. A shell may have gaps between its marks, so its centre is a mean and needn't be a level. Weight in a distant band can pull a mark far out, and the centre too.", "Densities of states are of both spins, and are converged to about 5%, except beside narrow peaks and in dips. Those at the Fermi level are averaged over about 0.1 eV, so beside a steep edge they take in its tail.", "The rest of the states lies in shells that aren't named, such as most elements' outer s, or in no orbital, as between the atoms. Most metals' empty p shells aren't projected on, so their neighbours' counts and shares take in part of that weight.", "The d shell of Th is wide enough to take in part of the neighbours' states, so its weight in the filled states and at the Fermi level can be too high.", "The f shell of Th is empty in the free atom, so its count is mixed in from other states, and its weight in the filled states and at the Fermi level depends much on the projection.", "These states are calculated without spin–orbit coupling, which would split Th 5f and Th 6d.", "The remaining notes are on the crystal's structure and ground state.", "r²SCAN can give a metal moments that are too large, or that the real one lacks, and can choose the wrong order."], "caution": "The crystal's structure or ground state is in some doubt; see the notes after the results.", "structure": {"cell": {"a": 4.088, "c": 5.436}, "sites": [["Th", "1a", 0, 0, 0], ["V", "2e", 0, 0.5, 0.5], ["Si", "2h", 0.5, 0.5, 0.2213], ["C", "1b", 0, 0, 0.5]], "relaxed_in": "r²SCAN", "starting_structure": "a calculated one from the Alexandria database"}, "values": {"filled_shells": {"Th 6d": {"electrons_per_atom": 2.8, "centre_eV": null, "lower_mark_eV": null, "upper_mark_eV": -0.9}, "Th 5f": {"electrons_per_atom": 0.6, "centre_eV": -1.85, "lower_mark_eV": -5.7, "upper_mark_eV": -0.2}, "V 3d": {"electrons_per_atom": 3.9, "centre_eV": -2.34, "lower_mark_eV": -5.7, "upper_mark_eV": -0.4}, "Si 3p": {"electrons_per_atom": 2.8, "centre_eV": -3.38, "lower_mark_eV": -6.7, "upper_mark_eV": -1.6}, "C 2p": {"electrons_per_atom": 3.2, "centre_eV": -3.79, "lower_mark_eV": -5.4, "upper_mark_eV": -2.1}}, "states_at_the_fermi_level_per_eV_per_atom": 0.55, "mean_states_per_eV_per_atom_in_ranges_from_the_fermi_level": {"−1.5 to 0 eV": 0.48, "−0.3 to 0 eV": 0.5, "0 to 0.3 eV": 0.53, "0 to 1.5 eV": 0.76}, "shares_at_the_fermi_level_percent": {"V 3d": 65, "Th 6d": 12, "Th 5f": 8, "Si 3p": 6, "C 2p": 3, "the rest": 5}, "states_at_the_fermi_level_per_eV_per_atom_of_its_element": {"Th 6d": 0.39, "Th 5f": 0.27, "V 3d": 1.07, "Si 3p": 0.099, "C 2p": 0.11}}, "ground_state": {"method": "r²SCAN", "program": "our DFT code", "energy_above_hull_meV_per_atom": 0, "magnetic_order": "antiferromagnetic", "kind_of_order_is_decided_in_this_method": false}, "notes_on_the_results": {"notes": ["Part of Th 6d lies far down, among the s bands, which pull its lower mark down to −9.1 eV, and can pull its centre too, which comes out at −3.66 eV, so neither is given as a value.", "Within 1.5 eV of the Fermi level the density of states, per eV and atom and averaged over about 0.1 eV, is highest (0.97) at +0.70 eV. Within 1.5 eV of the Fermi level it is lowest (0.34) at the lower end of that range.", "The remaining notes are on the crystal's structure and ground state.", "The magnetic order is undecided, since the lowest states are too close to rank with confidence."]}, "run_times": {"this_property": ["Our DFT code, r²SCAN single point with density of states (12 atoms, 324 k-points, 1,536-point k-mesh for the density of states, spin-polarised): 51 s on 16 vCPUs (Intel Xeon)."]}}